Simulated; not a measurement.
{"formula": "NiRh2Se2", "space_group": "Ibam", "property": "magnetic ground state among collinear orders", "method": {"name": "r²SCAN", "program": "dft", "known_error": "On metals of V to Ni other than oxides and halides in our tests, it told rightly whether a magnet has a net moment or is an antiferromagnet in 82 of 96, made strong magnets' net moments 14% too large on average, and gave moments to 13 of 22 that have no magnetic order. Its competing phases and elements may have used any of our builds. Put on one zero, their energies agreed within 0.13 meV per atom in nine of ten, but about one magnetic run in fifty ended in another state."}, "values": {"magnetic_order": "none", "kind_of_order_is_decided_in_this_method": true, "net_moment_μB_per_formula_unit": 0.0}, "structure": {"cell": {"a": 6.013, "b": 10.298, "c": 4.861}, "sites": [["Ni", "4a", 0, 0, 0.25], ["Rh", "8j", 0.1249, 0.385, 0], ["Se", "8j", 0.2305, 0.1454, 0]], "relaxed_in": "r²SCAN", "starting_structure": "a calculated one from the Alexandria database"}, "ground_state": {"method": "r²SCAN", "program": "dft", "energy_above_hull_meV_per_atom": 72}, "notes_on_the_results": {"notes": ["No lower state came from starting with parallel or opposed spins."]}}